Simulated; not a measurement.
{"formula": "Ca2Cu2Al3", "space_group": "C2/m", "property": "plasma frequency and Fermi velocity", "method": {"name": "r²SCAN", "program": "The DFT code and BoltzTraP2 26.3.1", "known_error": "In our tests on 28 metals, its plasma frequencies missed the measured ones by 13% in the median and were mostly too high, most of all in the magnets Fe and FeSn, at 1.7 and 2.6 times the measured."}, "notes": ["BoltzTraP2 interpolated the bands from 1130 irreducible k-points. The sums over the Fermi surface are at 300 K, without spin–orbit coupling. The plasma frequency is Drude's, unscreened. All electrons are taken to have one mean free path λ, which isn't calculated. Correlations that make electrons heavier are left out."], "structure": {"cell": {"a": 10.71, "b": 4.137, "c": 7.231, "beta": 121.03}, "sites": [["Ca", "4i", 0.3623, 0, 0.2297], ["Cu", "4i", 0.3735, 0, 0.7982], ["Al", "2a", 0, 0, 0], ["Al", "4i", 0.1491, 0, 0.4351]], "relaxed_in": "r²SCAN", "starting_structure": "a calculated one from the Alexandria database"}, "values": {"plasma_frequency_eV": 4.66, "rms_fermi_velocity_1e5_m_per_s": 6.47, "resistivity_times_mean_free_path_1e-16_ohm_m2": 16.4, "lowest_plasma_frequency_eV": 4.01, "highest_plasma_frequency_eV": 5.01, "resistivity_times_mean_free_path_along_best_axis_1e-16_ohm_m2": 14.4, "resistivity_times_mean_free_path_along_worst_axis_1e-16_ohm_m2": 22.0}, "ground_state": {"method": "r²SCAN", "program": "dft", "energy_above_hull_meV_per_atom": 16, "magnetic_order": "none"}, "notes_on_the_results": {"notes": ["The plasma frequency is 5.01 eV along b, 4.90 at 23° from [101] and 4.01 at 3° from [10−1], with a root mean square of 4.66. On their own k-mesh, these sums have 0.39 states per eV and atom at the Fermi level.", "The resistivity times λ is 14.4 × 10⁻¹⁶ Ω m² along b, 14.7 at 19° from [101] and 22.0 at 6° from [10−1], with a harmonic mean of 16.4."]}, "run_times": {"this_property": ["r²SCAN single point with band energies, 5 runs (7 atoms, 360 k-points): from 9 s (bands at 148 k-points) to 17 s (bands at 1,130 k-points) on 16 vCPUs (AMD EPYC), summing to 60 s.", "BoltzTraP2, band interpolation and Boltzmann transport, 3 runs (7 atoms, 4 bands): from 7 s (148 irreducible k-points) to 10 s (1,130 irreducible k-points) on 4 vCPUs (AMD EPYC), summing to 24 s.", "Together these used 18 vCPU-minutes."]}}